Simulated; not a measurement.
{"material": "amorphous Ta₅₀Ti₂₄La₁₅Nb₁₁ oxide", "nominal_atomic_percent": {"La": 4.64, "Nb": 3.41, "O": 69.04, "Ta": 15.48, "Ti": 7.43}, "how_its_cells_were_made": "The learned potential PET-MAD-S 1.6 cooled 6 melts of about 102 atoms (starting temperature 4100 to 4500 K) at 89 to 98 K/ps, with its pressure corrected to DFT's, to 45% of their starting temperature, and then to 300 K in a few ps. VASP, in r²SCAN+rVV10 without spin, then relaxed each glass's atoms and volume at 0 K. Springs kept the hot anions from pairing. So fast a quench leaves more disorder than a real glass has, and the composition may really crystallise or unmix.", "cells": 6, "density": {"method": "The volume that VASP's r²SCAN+rVV10 gave after the learned potential's quench.", "known_error": "It was 4% from the measured density (root mean square) in 45 oxide glasses and dense films.", "g_per_cm3": 6.37}, "thermal_conductivity": {"method": "Calculated by the harmonic theory of Allen and Feldman, in r²SCAN+rVV10 without spin, by our plane-wave PAW DFT code. That relaxed each cell's atoms again at its volume, to 0.003 eV/Å, and found its force constants by perturbation theory, at 500 eV and Γ. They were interpolated to 4×4×4 wavevectors, with the long-ranged forces of the Born charges. A mode's diffusivity sums its couplings to the others by the heat flux, and we gave that sum's delta function a Gaussian's standard deviation of 1 to 1.1 meV, which is four spacings of the lower half of the modes. The modes have Bose–Einstein statistics, and the structure is frozen at every temperature. Anharmonicity, the long free paths of sound waves, any electrons' heat and a film's interfaces are left out.", "known_error": "It usually reads low, and it failed its check on films. For about 55 bulk oxide glasses at room temperature, it gave a median 0.8 of the measured value, and 0.65 to 1.1 for eight in ten. About a quarter of those were measured as diffusivities, which we multiplied by our own heat capacities. For 19 oxide and nitride films the median was 0.8 too, but that range was 0.5 to 1.6, and it predicted the changes between one laboratory's films no better than assuming none. In–Zn and In–Ga–Zn oxides read 0.45 to 0.75, and no oxide of Hf or Zr could be checked. Other temperatures are nearly unchecked, and the cold values can be much lower still, as Si₃N₄'s was at 100 K.", "numerical_tests": "In tests on three to fourteen oxide cells each, other k-points, a higher cutoff or HSE06 moved the value at 300 K by under 2%. Twice the atoms moved Al₂O₃'s by 2%, and SiO₂'s by −1 ± 8%. VASP's force constants, with our own sum, agreed within 3% in two cells.", "cautions": ["Some of these results are doubtful; see the notes after them."], "at_300_k_w_per_m_k": 0.736, "its_standard_error_over_the_cells": 0.02, "by_cell_at_300_k_w_per_m_k": {"1": 0.716, "2": 0.694, "3": 0.791, "4": 0.682, "5": 0.721, "6": 0.815}, "thermal_diffusivity_at_300_k_mm2_per_s": 0.325, "by_temperature_w_per_m_k": {"100 K": 0.379, "150 K": 0.514, "200 K": 0.612, "250 K": 0.684, "300 K": 0.736, "400 K": 0.804, "500 K": 0.844, "600 K": 0.868}, "notes_on_the_results": {"cautions": ["In cells 1, 4 and 6, some interpolated modes away from Γ are imaginary, and are left out."]}}, "minimum_thermal_conductivity": {"method": "Cahill and Pohl's formula, for comparison, with the speeds of sound from Voigt's averages of VASP's r²SCAN+rVV10 elastic constants. For those a learned potential proposed how the ions follow a strain.", "known_error": "For about 75 oxides and nitrides, the value at 300 K was a median 1.0 times the measured one, and 0.7 to 1.6 for eight in ten. Such cells' Young's moduli average about a fifth under the measured ones, so the speeds are probably a tenth low.", "longitudinal_and_transverse_speeds_km_per_s": [4.44, 2.32], "at_300_k_w_per_m_k": 0.82, "at_high_temperature_w_per_m_k": 0.89}, "thermodynamics": {"method": "Our harmonic sums over the same r²SCAN+rVV10 modes of our DFT code, at constant volume.", "known_error": "They weren't checked against measurements. They leave out anharmonicity, expansion, the glass transition and the configurational entropy.", "heat_capacity_j_per_g_k": {"100 K": 0.153, "150 K": 0.226, "200 K": 0.282, "250 K": 0.324, "300 K": 0.356, "400 K": 0.397, "500 K": 0.422, "600 K": 0.437}, "vibrational_entropy_at_300_k_j_per_k_and_mole_of_atoms": 20.4, "zero_point_energy_mev_per_atom": 70.0}, "vibrations": {"method": "Our sums over the same harmonic r²SCAN+rVV10 modes and Allen–Feldman diffusivities of our DFT code, with the cells pooled. A participation ratio is 1 where all atoms share a mode's energy equally.", "known_error": "They weren't checked against measurements. In four cells of various glasses, VASP's wavenumbers agreed within about 5 cm⁻¹ (root mean square). So small a cell describes the lowest band poorly, and overstates a localised mode's participation ratio.", "columns": ["per cent of the modes", "their mean diffusivity in mm²/s", "per cent of the conductivity at 300 K", "their mean participation ratio at Γ", "per cent of the infrared intensity at Γ, by the Born charges of every cell"], "by_wavenumber_per_cm": {"0 to 50": [2.7, 0.733, 8.2, 0.22, 0.2], "50 to 100": [8.2, 0.462, 15.4, 0.23, 1.0], "100 to 150": [8.8, 0.367, 12.9, 0.3, 2.2], "150 to 200": [8.8, 0.317, 10.9, 0.4, 4.1], "200 to 250": [8.7, 0.299, 9.7, 0.42, 5.4], "250 to 300": [8.3, 0.302, 9.0, 0.4, 7.4], "300 to 350": [7.3, 0.294, 7.3, 0.37, 8.8], "350 to 400": [6.4, 0.283, 5.8, 0.36, 7.1], "400 to 450": [6.4, 0.249, 4.7, 0.33, 7.4], "450 to 500": [5.9, 0.223, 3.6, 0.27, 7.9], "500 to 550": [4.3, 0.221, 2.4, 0.23, 7.6], "550 to 600": [4.2, 0.24, 2.3, 0.2, 8.7], "600 to 650": [4.3, 0.258, 2.3, 0.23, 11.7], "650 to 700": [4.1, 0.231, 1.7, 0.22, 9.6], "700 to 750": [2.3, 0.247, 0.9, 0.18, 3.7], "750 to 800": [1.9, 0.325, 0.9, 0.2, 2.1], "800 to 850": [2.4, 0.306, 0.9, 0.21, 2.0], "850 to 900": [2.2, 0.24, 0.6, 0.17, 1.7], "900 to 950": [1.9, 0.159, 0.3, 0.11, 1.1], "950 to 1000": [0.9, 0.115, 0.1, 0.07, 0.5]}}, "dielectric_response": {"method": "Perturbation theory in r²SCAN+rVV10 by our DFT code, on a shifted 2×2×2 mesh, with the ions' part from the harmonic modes at Γ. One soft mode can dominate that part in a cell, so these are medians over every cell.", "known_error": "These weren't themselves checked against measurements. In 356 oxide cells both constants were a median 2% above those of a method in VASP, whose static constant erred by about 25% against measured oxides. That one was 1.6 to 1.8 times too high for five of nine films with much La or Zr, and only 0.4 to 0.6 of the four highest measured constants, those of Nb₂O₅, SrTa₂O₆, LaLuO₃ and a bismuth borate.", "electronic_dielectric_constant": 4.52, "static_dielectric_constant": 24.1, "mean_born_charges_e": {"La": 4.53, "Nb": 6.17, "O": -2.5, "Ta": 6.15, "Ti": 4.87}}, "run_times": ["r²SCAN+rVV10 relaxation, perturbation theory with a field and Allen–Feldman sums in our DFT code, 6 runs (100 to 103 atoms): 625 to 680 s each on 16 vCPUs (AMD EPYC)."]}